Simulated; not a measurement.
{"formula": "Zn4V2O9", "space_group": "P2_1", "property": "point defect", "of": {"defect": "Cl on O's site", "site": ["O", "2a", 0.0115, 0.1824, 0.0794]}, "method": {"name": "HSE06 supercell at one k-point, with the atoms held where r²SCAN left them after a search in PBEsol, and corrected for its size", "program": "VASP 6.6.1, with our DFT code for the band gap and the permittivities, and pydefect 0.10.1 for the correction", "known_error": "Twenty donors' levels were 0.13 eV from measured ones on average, but the eight deeper than 0.1 eV were 0.3 off and the worst 1.2."}, "notes": ["Only the nearest neighbours are listed, so longer bonds may be left out.", "In such a compound of V, HSE06's gap may be too wide as well as too narrow, and the levels' depths err with it.", "The remaining notes are on the crystal's structure and ground state.", "In our tests on thirteen oxides of pentavalent V, the gap in r²SCAN was from 13% narrower than the measured one to 30% wider, and more often wider."], "caution": "Some of these results are doubtful; see the notes after them.", "structure": {"cell": {"a": 9.668, "b": 8.135, "c": 10.326, "beta": 117.27}, "sites": [["Zn", "2a", 0.0635, 0, 0.2366], ["Zn", "2a", 0.0664, 0.3882, 0.2273], ["Zn", "2a", 0.1936, 0.7517, 0.0823], ["Zn", "2a", 0.2518, 0.0068, 0.7402], ["Zn", "2a", 0.2607, 0.3816, 0.7376], ["Zn", "2a", 0.285, 0.7031, 0.3885], ["Zn", "2a", 0.3976, 0.4536, 0.2069], ["Zn", "2a", 0.4403, 0.0301, 0.2824], ["V", "2a", 0.0425, 0.7037, 0.5565], ["V", "2a", 0.144, 0.1748, 0.0035], ["V", "2a", 0.3598, 0.1894, 0.5202], ["V", "2a", 0.4678, 0.6776, 0.9696], ["O", "2a", 0.0115, 0.1824, 0.0794], ["O", "2a", 0.0581, 0.878, 0.6616], ["O", "2a", 0.0796, 0.5307, 0.6683], ["O", "2a", 0.0716, 0.3144, 0.8707], ["O", "2a", 0.131, 0.1964, 0.6013], ["O", "2a", 0.1377, 0.9768, 0.9455], ["O", "2a", 0.1848, 0.718, 0.5096], ["O", "2a", 0.1863, 0.1892, 0.3658], ["O", "2a", 0.2214, 0.5411, 0.2342], ["O", "2a", 0.2591, 0.8911, 0.2555], ["O", "2a", 0.3205, 0.2277, 0.1486], ["O", "2a", 0.3456, 0.195, 0.8852], ["O", "2a", 0.3461, 0.6294, 0.0454], ["O", "2a", 0.3825, 0.3713, 0.6076], ["O", "2a", 0.3972, 0.0253, 0.6404], ["O", "2a", 0.4154, 0.8555, 0.878], ["O", "2a", 0.4482, 0.5263, 0.8454], ["O", "2a", 0.4987, 0.1765, 0.4597]], "relaxed_in": "r²SCAN", "starting_structure": "a measured one from the Crystallography Open Database"}, "values": {"host_band_gap_eV": 3.99, "stable_charges": [1, 0], "transition_levels": [{"charges": "+1/0", "above_valence_band_eV": 2.51, "below_conduction_band_eV": 1.48}]}, "ground_state": {"method": "r²SCAN", "program": "our DFT code", "energy_above_hull_meV_per_atom": 8, "magnetic_order": "none"}, "notes_on_the_results": {"notes": ["Charges from +1 to −1 were calculated, in a supercell of 120 atoms whose images lie 10.4 Å apart. There, at one mean-value k-point, away from Γ, VASP relaxed ten defect structures with PBEsol, and then, with r²SCAN, the best at each charge that the defect held. A relaxation stops, often at its first step in the second functional, once it is predicted to gain under 4 meV more in the first or 8 meV in the second, and that gain is counted. One that runs out of steps may have up to 50 meV left. The size correction (after Kumagai and Oba) uses a static permittivity of 10.6 to 14.1 by axis. Of three sites it is on the one that is lowest at a charge of +1, by 0.11 and 0.50 eV in PBEsol. Its other charges were started only there, and on another site its levels may differ. Of the 18 sites that O has, only three were calculated.", "VASP then ran HSE06 on two of the defect's structures and on the perfect cell, with the atoms held. Those are the states that were stable in r²SCAN or might become so, and the hybrid hasn't tested any other charge. The valence-band top is the perfect cell's highest level, moved by r²SCAN's step from its k-point to the true top, and the gap of 4.0 eV is HSE06's by our DFT code.", "As the Fermi level rises through the gap, the defect's charge goes from +1 to 0. (+1/0) lies 2.51 eV above the valence-band top and 1.48 eV below the conduction-band bottom. No negative state was found to be stable in the gap.", "Counting from the valence-band top, the study from r²SCAN's energies, in the same gap, has (+1/0) at 2.85 eV.", "At a charge of +1, it has 3 Zn at 2.27 to 2.45 Å, 1 V at 2.58 Å and 1 O at 2.75 Å, where O had 1 V at 1.78 Å, 3 Zn at 2.00 to 2.16 Å and 1 O at 2.65 Å, and one V atom has moved 0.7 Å away from the defect's site. At a charge of 0, with one unpaired electron and 89% of the atoms' spin on one V, it has 3 Zn at 2.26 to 2.47 Å and 1 V at 2.49 Å, where O had 1 V at 1.78 Å and 3 Zn at 2.00 to 2.16 Å, and lies 0.3 Å off the site.", "At a charge of −1 the extra electrons spread widely from each of the search's usual starting structures that settled in PBEsol, whose conduction band lies too low. So four distorted starting structures were relaxed again at a k-point where that band lies 0.06 eV higher. None gave a settled structure with those electrons localised in the gap. A DX centre isn't ruled out."]}, "run_times": {"this_property": ["Our DFT code, r²SCAN single point (60 atoms, 16 k-points): 45 s on 4 vCPUs (Intel Xeon 6975P-C).", "Our DFT code, HSE06 single point with band energies (60 atoms, 20 k-points, bands at 2 k-points): 34 min on 32 vCPUs (AMD EPYC).", "Our DFT code, r²SCAN single point with band energies (60 atoms, 30 k-points, bands at 4 k-points): 80 s on 4 vCPUs (AMD EPYC 9R45).", "Our DFT code, r²SCAN DFPT Γ-point phonons, permittivity and Born charges with their ground state (60 atoms, 24 k-points, further k-points of its own for the field's response): 14 min on 16 vCPUs (AMD EPYC).", "pydefect, finite-size charge corrections, 10 runs: 3 s each on 4 vCPUs (AMD EPYC), summing to 30 s.", "Its runs, timed or not, include those on the perfect crystal, and the semilocal search for the defect's structures."]}}